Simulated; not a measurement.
{"formula": "LaScIn2", "space_group": "Fm-3m", "property": "optical response and colour of a metal", "method": {"name": "r²SCAN", "program": "dft", "known_error": "In our tests on 21 metals, its reflectance near 633 nm missed the measured one by 4 percentage points in the median, but by 19 to 28 in copper, TiN and AuAl₂, and in an earlier test by 38 in VN."}, "notes": ["The spectrum is that of independent particles, without local fields or spin–orbit coupling. The free electrons' damping isn't calculated, but taken as 0.1 eV. The transitions between bands are smeared by 0.1 eV, and their lifetimes, which would smooth peaks and dips, are left out.", "A reflectance is a flat surface's at normal incidence, and the colour is that of its mirror reflection in daylight. They and ε are means over polarisations. The film is free-standing and has that mean ε, and the sunlight is AM1.5G. The sphere is far smaller than the wavelength, and a value for a range is a mean over photon energy. The dip is the lowest clear local minimum from 390 to 750 nm, and its place is only rough.", "r²SCAN misplaces the f levels of La, so the transitions from or to them are unreliable.", "The lowest plasmon is taken as the first energy at which ε₁ rises through zero with an ε₂ under 2, or under 5 if that zero is sharp. The strongest peak of energy loss can lie far higher. Over 8 eV ε₁ often grazes zero, so the plasmon can be many eV wide, and another zero could have counted. Its energy hasn't been tested against measurement."], "caution": "The crystal's structure or ground state is in some doubt; see the notes after the results.", "values": {"unscreened_plasma_energy_of_free_electrons_eV": 3.7, "lowest_plasmon_eV": 12.11, "interband_onset_eV": null, "reflectance_percent": {"450 nm": 62, "550 nm": 54, "633 nm": 59, "650 nm": 60}, "permittivity_at_633_nm": {"ε1": -4.5, "ε2": 22}, "dip_in_reflectance": {"wavelength_nm": 540, "reflectance_percent": 53}, "interband_ε2": {"0.5 eV": 20, "0.75 eV": 39, "1 eV": 39, "1.25 eV": 40, "1.5 eV": 30, "2 eV": 21, "3 eV": 12, "5 eV": 10}, "plasmonic_quality_−ε1/ε2_at_633_nm": 0.21, "colour_CIELAB": {"L*": 80, "a*": 4, "b*": -4, "C*": 5}, "sunlight_absorbed_by_an_opaque_piece_percent": 40, "daylight_through_a_10_nm_film_percent": 22, "absorption_of_a_small_sphere_in_water_um2_per_um3": {"400 to 700 nm": 16, "700 to 1350 nm": 4.1}, "mean_interband_ε2_from_800_to_2500_nm": 36}, "structure": {"cell": {"a": 7.539}, "sites": [["La", "4a", 0, 0, 0], ["Sc", "4b", 0.5, 0.5, 0.5], ["In", "8c", 0.25, 0.25, 0.25]], "relaxed_in": "r²SCAN", "starting_structure": "a calculated one from the Alexandria database"}, "ground_state": {"method": "r²SCAN", "program": "dft", "energy_above_hull_meV_per_atom": 71, "magnetic_order": "none"}, "notes_on_the_results": {"notes": ["The mean ε₁ first rises through zero at 0.50 eV, but with an ε₂ of 31 that is too damped to count as a plasmon. The lowest zero that is sharp, or has little loss, is the plasmon at 12.11 eV.", "Up to 8 eV, the mean ε₂ of the transitions between bands has local peaks of 40 at 1.2 eV and 10 at 5.1 eV. It is already over 1 at 0.3 eV, the lowest energy that is looked at, so no onset is given. A clear window, in which it stays under 1 just above the plasmon, is looked for only where the plasmon lies under 5 eV.", "Between 0.5 and 5 eV, a small sphere of it in water absorbs with its most prominent peak at 4.48 eV, where its cross-section for each volume is 76 μm² per μm³ and ε is −2.0 + 5.9i. The sphere's plasmon needs ε₁ near −3.5 and a small ε₂.", "The remaining notes are on the crystal's structure and ground state.", "Another structure of this formula, one from Alexandria in space group P4/mmm, lies 42 meV per atom below the crystal."]}, "run_times": {"this_property": ["r²SCAN single point with independent-particle optics (4 atoms, 8×8×8 k-mesh, 72 bands, k·p interpolation between the k-points): 22 s on 4 vCPUs (Intel Xeon)."]}}